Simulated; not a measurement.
{"formula": "Nb2P4O15", "space_group": "P-1", "property": "electric field gradients and quadrupole couplings", "method": {"name": "r²SCAN", "program": "dft", "known_error": "In our tests on 74 crystals, 83 quadrupole couplings of various elements lay typically 10% from the measured ones, and within 25% four times in five, though small ones can be far off."}, "notes": ["The gradients are for atoms at rest. Vzz is the tensor's principal value of largest size. A coupling is the size of eQVzz/h, for the isotope's tabulated quadrupole moment Q (Stone, IAEA, INDC(NDS)-0833, 2021). A site's number counts its element's sites in the structure's order.", "The remaining notes are on the crystal's structure and ground state.", "In a wide-gap oxide of Ti, V, Nb, Ta, Mo or W, the gap in r²SCAN is typically 0 to 15% below the measured edge of absorption, by our tests."], "structure": {"cell": {"a": 6.686, "b": 8.428, "c": 11.06, "alpha": 74.47, "beta": 89.27, "gamma": 89.57}, "sites": [["Nb", "2i", 0.2358, 0.2933, 0.154], ["Nb", "2i", 0.2551, 0.2974, 0.6471], ["P", "2i", 0.0609, 0.6825, 0.5955], ["P", "2i", 0.1199, 0.9137, 0.1206], ["P", "2i", 0.3785, 0.9163, 0.6223], ["P", "2i", 0.4418, 0.6803, 0.1032], ["O", "1a", 0, 0, 0], ["O", "1f", 0.5, 0, 0.5], ["O", "2i", 0.0038, 0.2099, 0.791], ["O", "2i", 0.0193, 0.3181, 0.5314], ["O", "2i", 0.0266, 0.3331, 0.0662], ["O", "2i", 0.1, 0.2747, 0.3206], ["O", "2i", 0.1759, 0.5282, 0.6578], ["O", "2i", 0.2104, 0.8333, 0.5618], ["O", "2i", 0.2166, 0.0443, 0.1711], ["O", "2i", 0.2752, 0.049, 0.6695], ["O", "2i", 0.2931, 0.8323, 0.0586], ["O", "2i", 0.3212, 0.5254, 0.1525], ["O", "2i", 0.4335, 0.3371, 0.533], ["O", "2i", 0.4401, 0.3166, 0.0143], ["O", "2i", 0.4303, 0.2816, 0.7961], ["O", "2i", 0.4987, 0.7972, 0.7155]], "relaxed_in": "r²SCAN", "starting_structure": "a calculated one from the Open Quantum Materials Database"}, "values": {"sites": {"Nb1": {"Vzz_1e21_V_per_m2": -8.57, "asymmetry": 0.5, "Vzz_axis": "towards a neighbouring O", "isotope": "93Nb", "quadrupole_coupling_size_MHz": 66.3, "highest_NQR_line_MHz": 10.8}, "Nb2": {"Vzz_1e21_V_per_m2": -8.58, "asymmetry": 0.44, "Vzz_axis": "towards a neighbouring O", "isotope": "93Nb", "quadrupole_coupling_size_MHz": 66.4, "highest_NQR_line_MHz": 10.9}, "P1": {"Vzz_1e21_V_per_m2": 4.57, "asymmetry": 0.13}, "P2": {"Vzz_1e21_V_per_m2": -6.54, "asymmetry": 0.57}, "P3": {"Vzz_1e21_V_per_m2": -6.49, "asymmetry": 0.6}, "P4": {"Vzz_1e21_V_per_m2": 4.36, "asymmetry": 0.15}, "O1": {"Vzz_1e21_V_per_m2": 16.3, "asymmetry": 0.04, "isotope": "17O", "quadrupole_coupling_size_MHz": 10.1, "highest_NQR_line_MHz": 3.02}, "O2": {"Vzz_1e21_V_per_m2": 16.4, "asymmetry": 0.02, "isotope": "17O", "quadrupole_coupling_size_MHz": 10.2, "highest_NQR_line_MHz": 3.05}, "O3": {"Vzz_1e21_V_per_m2": 9.08, "asymmetry": 0.15, "isotope": "17O", "quadrupole_coupling_size_MHz": 5.62, "highest_NQR_line_MHz": 1.68}, "O4": {"Vzz_1e21_V_per_m2": 9.96, "asymmetry": 0.15, "isotope": "17O", "quadrupole_coupling_size_MHz": 6.16, "highest_NQR_line_MHz": 1.84}, "O5": {"Vzz_1e21_V_per_m2": -5.47, "asymmetry": 0.07, "isotope": "17O", "quadrupole_coupling_size_MHz": 3.38, "highest_NQR_line_MHz": 1.01}, "O6": {"Vzz_1e21_V_per_m2": 9.94, "asymmetry": 0.24, "isotope": "17O", "quadrupole_coupling_size_MHz": 6.15, "highest_NQR_line_MHz": 1.82}, "O7": {"Vzz_1e21_V_per_m2": 9.95, "asymmetry": 0.21, "isotope": "17O", "quadrupole_coupling_size_MHz": 6.16, "highest_NQR_line_MHz": 1.83}, "O8": {"Vzz_1e21_V_per_m2": 14.2, "asymmetry": 0.35, "isotope": "17O", "quadrupole_coupling_size_MHz": 8.81, "highest_NQR_line_MHz": 2.58}, "O9": {"Vzz_1e21_V_per_m2": 9.99, "asymmetry": 0.1, "isotope": "17O", "quadrupole_coupling_size_MHz": 6.18, "highest_NQR_line_MHz": 1.85}, "O10": {"Vzz_1e21_V_per_m2": 9.83, "asymmetry": 0.07, "isotope": "17O", "quadrupole_coupling_size_MHz": 6.08, "highest_NQR_line_MHz": 1.82}, "O11": {"Vzz_1e21_V_per_m2": 14.0, "asymmetry": 0.41, "isotope": "17O", "quadrupole_coupling_size_MHz": 8.66, "highest_NQR_line_MHz": 2.52}, "O12": {"Vzz_1e21_V_per_m2": 10.3, "asymmetry": 0.16, "isotope": "17O", "quadrupole_coupling_size_MHz": 6.37, "highest_NQR_line_MHz": 1.9}, "O13": {"Vzz_1e21_V_per_m2": -5.56, "asymmetry": 0.07, "isotope": "17O", "quadrupole_coupling_size_MHz": 3.44, "highest_NQR_line_MHz": 1.03}, "O14": {"Vzz_1e21_V_per_m2": 10.4, "asymmetry": 0.16, "isotope": "17O", "quadrupole_coupling_size_MHz": 6.46, "highest_NQR_line_MHz": 1.93}, "O15": {"Vzz_1e21_V_per_m2": 10.1, "asymmetry": 0.22, "isotope": "17O", "quadrupole_coupling_size_MHz": 6.28, "highest_NQR_line_MHz": 1.86}, "O16": {"Vzz_1e21_V_per_m2": 9.19, "asymmetry": 0.23, "isotope": "17O", "quadrupole_coupling_size_MHz": 5.69, "highest_NQR_line_MHz": 1.69}}}, "ground_state": {"method": "r²SCAN", "program": "dft", "energy_above_hull_meV_per_atom": 16, "magnetic_order": "none"}, "notes_on_the_results": {"notes": ["By Löwdin's projections, Nb1's d orbitals hold 2.98 electrons, and dxy + dx²−y² − (dxz + dyz)/2 − dz² is −0.39, with z along the axis of Vzz; Nb2's d orbitals hold 2.98 electrons, and dxy + dx²−y² − (dxz + dyz)/2 − dz² is −0.38, with z along the axis of Vzz. These counts move charge from anions to cations, so they compare only between sites with like neighbours, and to about 0.03 electron. A positive imbalance makes Vzz more positive, but uneven p orbitals, which aren't counted, often outweigh it."]}, "run_times": {"this_property": ["r²SCAN single point with electric field gradients (42 atoms, 72 k-points): 25 s on 16 vCPUs (AMD EPYC).", "r²SCAN single point (42 atoms, 72 k-points): 39 s on 16 vCPUs (AMD EPYC).", "Together these used 17 vCPU-minutes."]}}